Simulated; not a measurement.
{"formula": "Zr2Rh5As", "space_group": "Pbam", "property": "electric field gradients and quadrupole couplings", "method": {"name": "r²SCAN", "program": "dft", "known_error": "In our tests on 74 crystals, 83 quadrupole couplings of various elements lay typically 10% from the measured ones, and within 25% four times in five, though small ones can be far off."}, "notes": ["The gradients are for atoms at rest. Vzz is the tensor's principal value of largest size. A coupling is the size of eQVzz/h, for the isotope's tabulated quadrupole moment Q (Stone, IAEA, INDC(NDS)-0833, 2021). A site's number counts its element's sites in the structure's order."], "caution": "Some of these results are doubtful; see the notes after them.", "values": {"sites": {"Zr": {"Vzz_1e21_V_per_m2": -3.23, "asymmetry": 0.25, "isotope": "91Zr", "quadrupole_coupling_size_MHz": 13.8, "highest_NQR_line_MHz": 4.08}, "Rh1": {"Vzz_1e21_V_per_m2": -7.0, "asymmetry": 0.72}, "Rh2": {"Vzz_1e21_V_per_m2": 3.21, "asymmetry": 0.01}, "Rh3": {"Vzz_1e21_V_per_m2": -6.45, "asymmetry": 0.26}, "As": {"Vzz_1e21_V_per_m2": 8.07, "asymmetry": 0.66, "Vzz_axis": "towards a neighbouring Rh", "isotope": "75As", "quadrupole_coupling_size_MHz": 60.7, "highest_NQR_line_MHz": 32.5}}}, "structure": {"cell": {"a": 5.601, "b": 10.888, "c": 4.017}, "sites": [["Zr", "4g", 0.1785, 0.1421, 0], ["Rh", "2b", 0, 0, 0.5], ["Rh", "4g", 0.1885, 0.3939, 0], ["Rh", "4h", 0.0655, 0.7441, 0.5], ["As", "2d", 0, 0.5, 0.5]], "relaxed_in": "r²SCAN", "starting_structure": "a guess, made by putting other elements into another crystal's structure, and relaxing or resizing it with learned potentials"}, "ground_state": {"method": "r²SCAN", "program": "dft", "energy_above_hull_meV_per_atom": 0, "magnetic_order": "none"}, "notes_on_the_results": {"notes": ["By Löwdin's projections, As's p orbital along the axis of Vzz holds 1.14 electrons, and the two across it 1.20 each on average. These counts move charge from anions to cations, so they compare only between sites with like neighbours, and to about 0.03 electron. In our tests an imbalance of under 0.2 electron followed the gradient poorly.", "At Zr, Rh1, Rh2 and Rh3, a coarser mesh of k-points may change the gradient by up to a quarter, or by 0.04 × 10²¹ V/m² where it is small.", "The remaining notes are on the crystal's structure and ground state.", "The ground state's bands, in r²SCAN, touch or overlap only slightly, and that functional can close a real gap."]}, "run_times": {"this_property": ["r²SCAN single point with electric field gradients, 2 runs (16 atoms): 9 s (378 k-points) and 21 s (704 k-points) on 16 vCPUs (AMD EPYC).", "r²SCAN single point (16 atoms, 378 k-points): 21 s on 16 vCPUs (AMD EPYC).", "Together these used 14 vCPU-minutes."]}}